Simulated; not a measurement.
{"formula": "NiMoF6", "space_group": "R-3", "property": "refractive index and optical absorption", "method": {"name": "r²SCAN+U by independent particles, moved to HSE06's gap, without excitons, local fields, phonons or spin–orbit coupling", "program": "dft", "known_error": "We have no test on magnets, and in our tests on 54 other crystals with direct gaps over 1.2 eV, it missed the refractive index measured below the gap by 3% on average."}, "notes": ["Those differ slightly, which adds to the error of any difference between the runs, and can by itself fail a check.", "In a magnet one shift for all transitions is crude, and those within an ion's own shell, which colour many such crystals, are missing.", "The onsets share the error of HSE06's gap. In our tests on 44 magnetic insulators of 3d metals, HSE06 missed the measured gap, mostly an edge of absorption, by 0.7 eV on average, and was usually too wide.", "Coordinates of k are in the reciprocal axes of the conventional cell.", "The remaining notes are on the crystal's structure and ground state.", "The gap in r²SCAN+U may be too narrow, but a U on Mo or W can also open a gap in a crystal that is really a metal.", "r²SCAN+U can choose the wrong magnetic order, or give one to a crystal that really has none."], "caution": "Some of these results are doubtful; see the notes after them.", "structure": {"cell": {"a": 5.046, "c": 14.029}, "sites": [["Ni", "3a", 0, 0, 0], ["Mo", "3b", 0, 0, 0.5], ["F", "18f", 0.0055, 0.3709, 0.2503]], "relaxed_in": "r²SCAN+U (U = 2.4 eV on Ni and 2.7 eV on Mo)", "starting_structure": "a guess, made by putting other elements into another crystal's structure, and relaxing or resizing it with learned potentials"}, "values": {"refractive_index_at_long_wavelengths": 1.65, "electronic_permittivity": 2.73, "refractive_index_at_589_nm": 1.69, "refractive_index_at_589_nm_by_polarisation": {"across c": 1.68, "along c": 1.71}, "birefringence_at_long_wavelengths": 0.021, "birefringence_at_589_nm": 0.027, "abbe_number": null, "onset_of_direct_absorption_at_1_per_μm_eV": 2.47, "onset_above_band_gap_eV": 0.19, "onset_of_direct_absorption_at_10_per_μm_eV": 3.81, "direct_absorption_at_589_nm_per_μm": 0, "efficiency_of_an_ideal_solar_cell_0.5_μm_thick_by_direct_absorption_percent": 2.9}, "ground_state": {"method": "r²SCAN+U", "program": "dft", "energy_above_hull_meV_per_atom": 0, "magnetic_order": "ferrimagnetic"}, "notes_on_the_results": {"notes": ["Every transition is moved up by 0.32 eV, which makes the least direct gap 2.33 eV, as in HSE06. The band gap in HSE06 is 2.29 eV, and without phonons nothing is absorbed between the two.", "The transition across r²SCAN+U's least direct gap, at the zone-boundary point k = (0.5, 0, 0.5), is forbidden or nearly so: its Kane energy 2|p|²/m is under 0.01 eV. No transition at that point up to 3.0 eV higher has a mean Kane energy of 1 eV.", "Some polarisation reaches 1 per μm at 2.37 eV, but from 2.51 to 3.74 eV none does, and only at 3.76 eV do they all. By axis, it is first reached at 3.74 eV across c and 2.37 eV along c. In between, the strongest absorption falls back to 0.00 per μm, at 2.69 eV.", "Up to 9 eV, the mean ε₂, smoothed, has 5 peaks, of which the lowest in energy and the most prominent are 0.88 at 3.9 eV, 1.0 at 4.5 eV, 2.1 at 5.7 eV and 1.7 at 6.8 eV.", "The mean index doesn't rise from 656 nm to 486, where it is 1.68 and 1.67, so it has no Abbe number.", "Sunlight (AM1.5G) offers 9.2 mA/cm² above the band gap of 2.29 eV, of which a film 500 nm thick on a mirror, with no reflection at its front, absorbs 1.6. With only the radiative loss of a perfect absorber with that gap, a film's efficiency would be 2.9%.", "A weaker band lies below the main absorption, and the onset at 1 per μm may be either's."]}, "run_times": {"this_property": ["HSE06 single point with band energies (8 atoms, 4×4×4 k-mesh, bands at 2 k-points, spin-polarised): 25 s on 16 vCPUs (AMD EPYC).", "PBEsol+U single point, 2 runs (8 atoms, 25 k-points, spin-polarised): 5 to 6 s each on 4 vCPUs (AMD EPYC).", "PBEsol+U search for the lowest filling of the orbitals (8 atoms, 25 k-points, spin-polarised, light settings): 13 s on 4 vCPUs (AMD EPYC).", "HSE06 single point with band energies (8 atoms, 4×4×4 k-mesh, bands at 2 k-points, spin-polarised): 31 s on 16 vCPUs (AMD EPYC).", "r²SCAN+U single point with independent-particle optics, 2 runs (8 atoms, 432 k-points, spin-polarised): 53 s (1 k-point for the optics, 22 empty bands) and 7.7 min (34 empty bands) on 4 vCPUs (AMD EPYC).", "Together these used 51 vCPU-minutes."]}}